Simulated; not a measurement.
{"formula": "LuNiSi3", "space_group": "Cmmm", "property": "relaxed structure and ground state", "method": {"name": "MS2", "program": "VASP 6.6.1", "in_general": "The crystal is relaxed with density functional theory in VASP, a plane-wave PAW code, using MS2, a meta-GGA functional, with spin. DFT starts from a learned potential's guess (PET-MAD or PET-OMat) where that lies near the starting structure, and from the starting structure too where the guess goes far. A few collinear magnetic orders are tried wherever a moment survives, and the relaxation keeps the starting symmetry unless such an order lowers it. All this is at 0 K, for perfectly ordered crystals, without zero-point energy, spin–orbit coupling, a Hubbard U or long-range dispersion forces. VASP gives the energies, forces and stresses, and our own optimiser moves the atoms and the cell, with the stress corrected for the finite cutoff. In our tests, runs on one structure settled in states up to 0.17 eV per atom apart, and volumes were up to 8% too small."}, "structure": {"cell": {"a": 3.863, "b": 20.706, "c": 3.865}, "sites": [["Lu", "4i", 0, 0.1688, 0], ["Ni", "4j", 0, 0.3887, 0.5], ["Si", "4i", 0, 0.4437, 0], ["Si", "4j", 0, 0.0565, 0.5], ["Si", "4j", 0, 0.2817, 0.5]], "relaxed_in": "MS2", "starting_structure": "a calculated one, made by putting other elements into a structure from the Materials Project or the Crystallography Open Database and relaxing it with the learned potential PET-OMat", "before_relaxation": {"space_group": "Cmmm", "cell": {"a": 3.9, "b": 20.85, "c": 3.896}, "sites": [["Lu", "4i", 0, 0.1686, 0], ["Ni", "4j", 0, 0.3879, 0.5], ["Si", "4i", 0, 0.4437, 0], ["Si", "4j", 0, 0.0565, 0.5], ["Si", "4j", 0, 0.2814, 0.5]]}}, "values": {"volume_Å3_per_atom": 15.46, "density_g_per_cm3": 6.83, "formation_energy_eV_per_atom": -0.544, "band_gap_eV": 0.0, "magnetic_order": "none"}, "notes_on_the_results": {"notes": ["Relaxed LuNiSi₃: space group Cmmm, 10 atoms in the primitive cell, 15.46 Å³ per atom, 6.83 g/cm³", "Neighbours: Lu has 10 Si (4 at 2.92, 2 at 3.02 and 4 at 3.03 Å) and 4 Ni at 2.98 Å. Ni has 5 Si (1 at 2.22 and 4 at 2.24 Å) and 4 Lu at 2.98 Å. Si1 has 2 Ni at 2.24 Å, 1 Si at 2.33 Å and 2 Lu at 3.03 Å [4 more Si at 2.73 Å]. Si2 has 2 Ni at 2.24 Å, 1 Si at 2.34 Å and 2 Lu at 3.02 Å [4 more Si at 2.73 Å]. Si3 has 1 Ni at 2.22 Å, 2 Si at 2.34 Å and 6 Lu (4 at 2.92 and 2 at 3.03 Å). The shortest Lu–Lu distance is 3.86 Å and Ni–Ni 3.86 Å.", "Formation energy: −0.544 eV per atom, from hcp Lu (space group P6_3/mmc), ferromagnetic fcc Ni (space group Fm-3m) and Si (space group Fd-3m).", "Magnetism: no moments. No lower state came from starting with parallel spins.", "Band gap (MS2): none, so it is a metal. The density of states at the Fermi level, averaged over about 0.1 eV, is 0.21 per eV per atom."]}, "run_times": {"this_calculation": ["The learned potential PET-OMat, first guess at the structure, which DFT may not use (10 atoms): 8 s on 4 vCPUs (AMD EPYC).", "VASP, MS2 single point, 4 runs (10 atoms, light settings): from 4.8 min (30 k-points, spin-polarised) to 13 min (160 k-points, spin-polarised) on 4 vCPUs (AMD EPYC), summing to 34 min.", "VASP, MS2 single point (10 atoms, 280 k-points): 3.1 min on 16 vCPUs (Intel Xeon).", "The learned potential PET-OMat, finite-difference Hessian to precondition DFT's relaxation, 2 runs (10 atoms): 7 to 9 s each on 4 vCPUs.", "VASP, MS2 relaxation, 2 runs (10 atoms, 3 steps): 7.2 min (128 k-points) and 12 min (280 k-points) on 16 vCPUs (AMD EPYC).", "VASP, MS2 single point with band energies (10 atoms, 280 k-points, bands at 150 k-points): 9.8 min on 16 vCPUs (AMD EPYC).", "Together these used 11 vCPU-hours."]}}